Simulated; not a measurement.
{"formula": "CoNb3Te8", "space_group": "P-6m2", "property": "Bader charges", "method": {"name": "r²SCAN+rVV10, with Bader's analysis of the density", "program": "our DFT code", "known_error": "In our tests on over 100 crystals, our DFT code's and VASP's mean charges of an element differed by 0.01 e in the median, and by about 0.3 e at most, in perchlorates, where our DFT code's match a calculation with all the electrons."}, "notes": ["Sites are numbered by element in the order of the structure's list, and are given only where an element's atoms differ by 0.05 e or more.", "A Bader charge is not an oxidation state: in a salt it's usually smaller, and in an alloy it also counts how the atoms share the space.", "Our own script averages the atoms' charges, and gives any maximum of the density on a bond between two like atoms of a non-metal or metalloid to those atoms.", "Electrons between the atoms, as in an electride, count as an atom's unless the density has a maximum there.", "The values leave out spin–orbit coupling.", "The remaining notes are on the crystal's structure and ground state.", "r²SCAN+rVV10 can give a metal moments that are too large, or that the real one lacks, and can choose the wrong order."], "caution": "The crystal's structure or ground state is in some doubt; see the notes after the results.", "structure": {"cell": {"a": 3.694, "c": 26.794}, "sites": [["Co", "1a", 0, 0, 0], ["Nb", "1d", "1/3", "2/3", 0.5], ["Nb", "2g", 0, 0, 0.2394], ["Te", "2g", 0, 0, 0.4319], ["Te", "2h", "1/3", "2/3", 0.0535], ["Te", "2i", "2/3", "1/3", 0.1716], ["Te", "2i", "2/3", "1/3", 0.3074]], "relaxed_in": "r²SCAN+rVV10", "starting_structure": "a calculated one, made by putting other elements into a structure from the Materials Project or the Crystallography Open Database and relaxing it with the learned potential PET-OMat"}, "values": {"mean_charges_e": {"Co": 0.11, "Nb": 1.2, "Te": -0.46}, "charges_of_unlike_sites_e": {"Te1": -0.61, "Te2": -0.01, "Te3": -0.64, "Te4": -0.6}, "mean_basin_volumes_Å3": {"Co": 12.8, "Nb": 15.9, "Te": 32.0}}, "ground_state": {"method": "r²SCAN+rVV10", "program": "our DFT code", "energy_above_hull_meV_per_atom": 48, "magnetic_order": "ferrimagnetic", "kind_of_order_is_decided_in_this_method": false}, "notes_on_the_results": {"notes": ["The remaining notes are on the crystal's structure and ground state.", "The magnetic order is undecided, since the lowest states are too close to rank with confidence.", "In its magnetic order, a distortion shifts atoms by up to 0.01 Å, which is averaged out in the structure that is given."]}, "run_times": {"this_property": ["Our DFT code, r²SCAN+rVV10 single point with Bader charges (12 atoms, 392 k-points, spin-polarised): 1.9 min on 16 vCPUs (AMD EPYC)."]}}